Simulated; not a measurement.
{"formula": "W2(PO4)3", "space_group": "R-3", "property": "altermagnetism and spin splitting", "method": {"name": "r²SCAN+U (U = 3 eV on W)", "program": "dft", "known_error": "Its classing of a given order agreed with a second analysis for all 137 antiferromagnets in our tests, so it is as sure as the calculated order and structure."}, "notes": ["These values belong to the calculated collinear order, which may well not be the real one, and another order would have others.", "The values leave out spin–orbit coupling.", "The remaining notes are on the crystal's structure and ground state.", "The gap in r²SCAN+U may be too narrow, but a U on Mo or W can also open a gap in a crystal that is really a metal.", "The magnetic orders were compared without spin–orbit coupling, which is strong on W, and can change which is lowest.", "r²SCAN+U can choose the wrong magnetic order, or give one to a crystal that really has none."], "structure": {"cell": {"a": 8.573, "c": 22.267}, "sites": [["W", "6c", 0, 0, 0.1421], ["W", "6c", 0, 0, 0.3549], ["P", "18f", 0.0019, 0.2835, 0.7504], ["O", "18f", -0.0028, 0.8131, 0.9082], ["O", "18f", 0.0085, 0.8137, 0.1901], ["O", "18f", 0.07, 0.2216, 0.4059], ["O", "18f", 0.0682, 0.212, 0.7]], "relaxed_in": "r²SCAN+U (U = 3 eV on W)", "starting_structure": "a calculated one from the Materials Project"}, "values": {"is_altermagnet": false, "largest_spin_moment_within_a_sphere_μB": 0.97}, "ground_state": {"method": "r²SCAN+U", "program": "dft", "energy_above_hull_meV_per_atom": 6, "magnetic_order": "antiferromagnetic"}, "notes_on_the_results": {"notes": ["In the calculated order, spins are parallel out to 4.74 Å, and opposed in all of the W2–W2 pairs at 5.04 Å and in all of the W1–W1 pairs at 5.07 Å. An element's sites are numbered as they come in the structure. The real crystal's pattern can be another.", "It isn't an altermagnet, since an inversion takes one spin's atoms to the other's, which makes the two spins' bands the same at every k-point. None of the orders that were searched is one."]}}